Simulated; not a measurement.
{"formula": "Cr2Pd9Zn", "space_group": "P4/mmm", "property": "altermagnetism and spin splitting", "method": {"name": "r²SCAN", "program": "dft", "known_error": "Its classing of a given order agreed with a second analysis for all 137 antiferromagnets in our tests, so it is as sure as the calculated order and structure."}, "notes": ["The remaining notes are on the crystal's structure and ground state.", "r²SCAN puts the magnetic metals Cr, Fe and Co too low in energy beside many of their compounds, so one that has been made can seem unstable, most of all where that element is among its competing phases.", "r²SCAN can give a metal moments that are too large, or that the real one lacks, and can choose the wrong order."], "values": {"is_altermagnet": false, "largest_spin_moment_within_a_sphere_μB": 3.39}, "structure": {"cell": {"a": 3.885, "c": 11.661}, "sites": [["Cr", "2g", 0, 0, 0.3318], ["Pd", "1c", 0.5, 0.5, 0], ["Pd", "2e", 0, 0.5, 0.5], ["Pd", "2h", 0.5, 0.5, 0.3332], ["Pd", "4i", 0, 0.5, 0.1659], ["Zn", "1a", 0, 0, 0]], "relaxed_in": "r²SCAN", "starting_structure": "a calculated one from the Alexandria database"}, "ground_state": {"method": "r²SCAN", "program": "dft", "energy_above_hull_meV_per_atom": 11, "magnetic_order": "antiferromagnetic"}, "notes_on_the_results": {"notes": ["In the calculated order, spins are opposed in all of the Cr–Cr pairs at 3.88 Å and in all at 3.92 Å. The real crystal's pattern can be another.", "It isn't an altermagnet, since a translation takes one spin's atoms to the other's, which makes the two spins' bands the same at every k-point. None of the orders that were searched is one."]}}